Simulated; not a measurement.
{"formula": "NaCuPtO4", "space_group": "C2/m", "property": "relaxed structure and formation energy", "method": {"name": "r²SCAN+U (U = 3 eV on Cu)", "program": "our DFT code", "known_error": "On oxides, oxysalts and halides of mono- and divalent Cu in our tests, each left out of the fit of its elements' energies, it missed measured formation enthalpies by 0.02 eV per atom on average. Its competing phases and elements may have used any of our builds. Put on one zero, their energies agreed within 0.13 meV per atom in nine of ten, but about one magnetic run in fifty ended in another state."}, "notes": ["A learned potential took the relaxation's first steps, and DFT finished it. No distortion of lower symmetry was looked for, except any that an order of spins or orbitals brings, so the crystal may be unstable against one.", "The hull is built from a list of measured and predicted phases of these elements, in the same method. Most of those were relaxed by a learned potential and then loosely by DFT, which in a few left the potential's cell as it was.", "The energies of the metals with a U, and of O₂, F₂ and Cl₂, each have a shift that is fitted to measured formation enthalpies.", "The states at the Fermi level are averaged over about 0.1 eV.", "A label such as Cu1 counts that element's sites, in the structure's order.", "The formation energy is relative to bcc Na, Cu's fitted energy, fcc Pt and O₂'s fitted energy.", "r²SCAN+U can choose the wrong magnetic order, or give one to a crystal that really has none.", "With a U, an order of the d orbitals can distort a crystal far more than it really does."], "caution": "Some of these results are doubtful; see the notes after them.", "values": {"formation_energy_eV_per_atom": -0.985, "energy_above_hull_meV_per_atom": 24, "band_gap_eV": 0.0, "states_at_fermi_level_per_eV_per_atom": 0.23, "unenhanced_sommerfeld_coefficient_mJ_per_K2_per_mol_of_atoms": 0.55, "density_g_per_cm3": 6.77, "volume_Å3_per_atom": 12.11, "magnetic_order": "antiferromagnetic", "kind_of_order_is_decided_in_this_method": false, "net_moment_μB_per_formula_unit": 0.0, "formation_energy_with_spin_orbit_eV_per_atom": -1.0, "band_gap_with_spin_orbit_eV": 0.0, "states_at_fermi_level_with_spin_orbit_per_eV_per_atom": 0.25, "dimensions_of_bonding": 3, "is_polar": false, "nearest_neighbours_Å": {"Cu–O": 1.87, "Pt–O": 1.98, "Na–O": 2.17}, "neighbours": {"Na": "4 O (1 at 2.17, 1 at 2.19 and 2 at 2.22 Å) [NaO₄ tetrahedron, angles 99 to 113°]", "Cu1": "6 O (4 at 2.03 and 2 at 2.32 Å) [CuO₆ octahedron, uneven bonds, angles 76 to 104°]", "Cu2": "6 O (4 at 1.87 and 2 at 2.63 Å) [CuO₄ square, angles 84 to 96°]", "Pt": "6 O (2 at 1.98 and 4 at 2.01 Å) [PtO₆ octahedron, angles 77 to 103°]", "O1": "2 Pt at 2.01 Å, 1 Na at 2.19 Å and 1 Cu at 2.32 Å", "O2": "2 Pt at 1.98 Å, 1 Na at 2.17 Å and 1 Cu at 2.63 Å", "O3": "2 Cu at 1.87 and 2.03 Å, 1 Pt at 2.01 Å and 1 Na at 2.22 Å"}, "shortest_distances_of_other_pairs_Å": {"Cu–Cu": 2.89, "Pt–Pt": 3.1, "Cu–Pt": 3.16, "Na–Na": 3.17, "Na–Cu": 3.48, "Na–Pt": 3.55}, "lowest_mixture_of_other_formulas": [{"formula": "Na2CuPt2O6", "space_group": "C2/m", "share_of_atoms": 0.786, "formation_energy_eV_per_atom": -1.136, "structure_is_from": "Alexandria"}, {"formula": "CuO", "space_group": "C2/c", "share_of_atoms": 0.143, "formation_energy_eV_per_atom": -0.813, "structure_is_from": "the Materials Project"}, {"formula": "O2", "share_of_atoms": 0.071}], "energy_above_that_mixture_meV_per_atom": 24}, "structure": {"cell": {"a": 11.022, "b": 6.206, "c": 5.787, "beta": 121.09}, "sites": [["Na", "4i", 0.4104, 0, 0.6438], ["Cu", "2a", 0, 0, 0], ["Cu", "2c", 0, 0, 0.5], ["Pt", "4e", 0.25, 0.25, 0], ["O", "4i", 0.245, 0, 0.2148], ["O", "4i", 0.2775, 0, 0.8196], ["O", "8j", 0.0397, 0.2014, 0.7713]], "relaxed_in": "r²SCAN+U (U = 3 eV on Cu)", "before_relaxation": {"source": "a calculated one from the Alexandria database", "space_group": "Imma", "cell": {"a": 5.877, "b": 6.325, "c": 9.476}, "sites": [["Na", "4e", 0, 0.25, 0.6628], ["Cu", "4c", 0.25, 0.25, 0.25], ["Pt", "4a", 0, 0, 0], ["O", "8h", 0, 0.0535, 0.2109], ["O", "8i", 0.2146, 0.25, 0.9875]]}}, "notes_on_the_results": {"notes": ["The values with spin–orbit coupling rest on a further run, with no atom moved and the spins started along c. All the others leave it out. In our tests on six compounds, our DFT code and VASP differed by 0.01 eV per atom on average in the coupling's effect on the formation energy. The coupling's change in the states at the Fermi level is only rough, above all near a band's edge, since its tetrahedra aren't corrected for the bands' curvature.", "The crystal's relaxation began in space group Imma with 14 atoms in the primitive cell, and didn't keep that symmetry.", "Through its 4 O, Na shares corners with 6 Cu and 6 Pt. Through its 6 O, each Cu shares edges with 2 Cu and 4 Pt, and corners with 6 Na. Through its 6 O, Pt shares edges with 4 Cu and 2 Pt, and corners with 6 Na.", "No other structure of this formula was found to lie lower.", "The magnetic order is undecided, since the lowest states are too close to rank with confidence.", "Against the structure on which the magnetic orders were first compared, the lowest one's relaxation strains the crystal by up to 1.1% and shifts atoms by up to 0.16 Å.", "Occupations of the d shells' natural orbitals, out of 1 for each spin, with U = 3 eV on Cu: Cu1, majority 1.00 × 3, 0.99 × 2 and minority 1.00 × 2, 0.99, 0.94, 0.38; Cu2, 1.00, 0.99 × 2, 0.98, 0.65 in both spins.", "The electrons with a U may settle in several states, and this is the lowest that a search found in this cell. The orbitals with a U have less symmetry than the starting structure, and the atoms were free to follow.", "The crystal comes out as a metal with its U, which suits insulators: a U favours moments, and an order of charges or orbitals that would open a gap can be missed."]}, "run_times": {"relaxation_and_ground_state": ["The learned potential PET-MAD, first guess at the structure, which DFT may not use (14 atoms): 14 s on 4 vCPUs (AMD EPYC).", "Our DFT code, r²SCAN+U single point, 11 runs: from 10 s (14 atoms, 5×5×5 k-mesh, light settings) to 26 s (14 atoms, 128 k-points, spin-polarised, light settings) on 4 vCPUs (Intel Xeon), summing to 3.3 min.", "Our DFT code, r²SCAN+U single point, 37 runs (spin-polarised): from 6 s (14 atoms, 120 k-points, light settings) to 1.9 min (28 atoms, 288 k-points) on 16 vCPUs, summing to 16 min.", "Our DFT code, r²SCAN+U search for the lowest filling of the orbitals, 3 runs (spin-polarised, light settings): from 30 s to 2.7 min (both of those: 14 atoms, 16 k-points) on 4 vCPUs (Intel Xeon), summing to 4.3 min.", "Our DFT code, r²SCAN+U relaxation, 4 runs (spin-polarised): from 30 s (14 atoms, 240 k-points, 3 steps) to 2.5 min (28 atoms, 120 k-points, 10 steps) on 16 vCPUs (Intel Xeon), summing to 4.3 min.", "Our DFT code, r²SCAN+U single point, 5 runs (28 atoms, spin-polarised): from 95 s (648 k-points) to 3.5 min (288 k-points) on 16 vCPUs, summing to 13 min.", "Our DFT code, r²SCAN+U relaxation (28 atoms, 120 k-points, spin-polarised, 9 steps): 2.4 min on 16 vCPUs (AMD EPYC).", "Our DFT code, r²SCAN+U single point with band energies (28 atoms, 288 k-points, bands at 182 k-points, spin-polarised): 3.0 min on 16 vCPUs (Intel Xeon).", "Our DFT code, r²SCAN+U single point with density of states (28 atoms, 64 k-points, 512-point k-mesh for the density of states, spin-polarised): 66 s on 16 vCPUs (Intel Xeon).", "Our DFT code, r²SCAN+U+SOC single point with density of states (28 atoms, 64 k-points, 512-point k-mesh for the density of states): 4.5 min on 16 vCPUs (Intel Xeon).", "Together these used 12 vCPU-hours."]}}